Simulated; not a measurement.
{"formula": "CsCl", "space_group": "Pm-3m", "property": "relaxed structure and ground state", "method": {"name": "rVV10", "program": "VASP 6.6.1", "in_general": "The crystal is relaxed with density functional theory in VASP, a plane-wave PAW code, using rVV10, a nonlocal van der Waals functional, with spin. DFT starts from a learned potential's guess (PET-MAD or PET-OMat) where that lies near the starting structure, and from the starting structure too where the guess goes far. A few collinear magnetic orders are tried wherever a moment survives, and the relaxation keeps the starting symmetry unless such an order lowers it. All this is at 0 K, for perfectly ordered crystals, without zero-point energy, spin–orbit coupling or a Hubbard U. VASP gives the energies, forces and stresses, and our own optimiser moves the atoms and the cell, with the stress corrected for the finite cutoff."}, "structure": {"cell": {"a": 4.097}, "sites": [["Cs", "1a", 0, 0, 0], ["Cl", "1b", 0.5, 0.5, 0.5]], "relaxed_in": "rVV10", "starting_structure": "a measured one from the Crystallography Open Database", "before_relaxation": {"space_group": "Pm-3m", "cell": {"a": 4.115}, "sites": [["Cs", "1a", 0, 0, 0], ["Cl", "1b", 0.5, 0.5, 0.5]]}}, "values": {"volume_Å3_per_atom": 34.4, "density_g_per_cm3": 4.06, "formation_energy_eV_per_atom": -2.194, "band_gap_eV": 5.07, "least_direct_gap_eV": 5.07, "magnetic_order": "none"}, "measured": ["Measured at an unlisted temperature: a = 4.123 Å (Wyckoff, Crystal Structures, volume 1, 1963; COD 9008789). The relaxed volume is 1.9% smaller.", "The calculation began from the structure of COD 9009743 (the Crystallography Open Database).", "That cell is probably in kX units, and so 0.2% too short, which makes its volume 0.6% too small."], "notes_on_the_results": {"notes": ["Relaxed CsCl: space group Pm-3m, 2 atoms in the primitive cell, 34.40 Å³ per atom, 4.06 g/cm³", "Neighbours: Cs has 8 Cl at 3.55 Å [CsCl₈ cube]. Cl has 8 Cs at 3.55 Å.", "Formation energy: −2.194 eV per atom, from bcc Cs (space group Im-3m) and Cl₂ molecules.", "Magnetism: no moments survive from a start with parallel spins.", "Band gap (rVV10): 5.07 eV, direct, at Γ."]}, "run_times": {"this_calculation": ["VASP, rVV10 single point, 2 runs (2 atoms): 12 s (250 k-points) and 13 s (54 k-points, spin-polarised, light settings) on 16 vCPUs (AMD EPYC).", "The learned potential PET-OMat, finite-difference Hessian to precondition DFT's relaxation (2 atoms): 7 s on 4 vCPUs (AMD EPYC).", "VASP, rVV10 relaxation (2 atoms, 54 k-points, 4 steps): 35 s on 16 vCPUs (AMD EPYC).", "VASP, rVV10 single point with band energies (2 atoms, 128 k-points, bands at 50 k-points): 17 s on 16 vCPUs (AMD EPYC).", "Together these used 21 vCPU-minutes."]}}